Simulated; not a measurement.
{"formula": "LaSbTe", "space_group": "Pnma", "property": "electric field gradients and quadrupole couplings", "method": {"name": "r²SCAN+rVV10", "program": "dft", "known_error": "These runs use's own PAW data, which differ from the ground state's."}, "notes": ["The gradients are for atoms at rest. Vzz is the tensor's principal value of largest size. A coupling is the size of eQVzz/h, for the isotope's tabulated quadrupole moment Q (Stone, IAEA, INDC(NDS)-0833, 2021).", "Spin–orbit coupling is left out, which can move the gradients at and beside Sb and Te. In our tests it moved some heavy elements' by next to nothing, and Bi's in Bi₂Se₃ by over half."], "caution": "Some of these results are doubtful; see the notes after them.", "structure": {"cell": {"a": 19.326, "b": 4.393, "c": 4.422}, "sites": [["La", "4c", 0.1396, 0.25, 0.2364], ["Sb", "4c", 0.0013, 0.25, 0.723], ["Te", "4c", 0.3135, 0.25, 0.2378]], "relaxed_in": "r²SCAN+rVV10", "starting_structure": "a calculated one from the Materials Project"}, "values": {"sites": {"La": {"Vzz_1e21_V_per_m2": 2.62, "asymmetry": 0.25, "isotope": "139La", "quadrupole_coupling_size_MHz": 13.1, "highest_NQR_line_MHz": 2.78}, "Sb": {"Vzz_1e21_V_per_m2": -47.8, "asymmetry": 0.1, "Vzz_axis": "along a", "isotope": "121Sb", "quadrupole_coupling_size_MHz": 628, "highest_NQR_line_MHz": 188}, "Te": {"Vzz_1e21_V_per_m2": -4.42, "asymmetry": 0.21}}}, "ground_state": {"method": "r²SCAN+rVV10", "program": "dft", "energy_above_hull_meV_per_atom": 0, "magnetic_order": "none"}, "notes_on_the_results": {"notes": ["Among the atoms of Sb, Vzz lies along 2 different directions.", "By Löwdin's projections in the DFT code, Sb's p orbital along the axis of Vzz holds 1.43 electrons, and the two across it 0.98 each on average. These counts move charge from anions to cations, so they compare only between sites with like neighbours, and to about 0.03 electron. In our tests such counts followed large changes of a gradient, but not always those of about 10%.", "At La and Te, a coarser mesh of k-points may change the gradient by up to a quarter, or by 0.04 × 10²¹ V/m² where it is small.", "The remaining notes are on the crystal's structure and ground state.", "The ground state's bands, in r²SCAN+rVV10, touch or overlap only slightly, and that functional can close a real gap."]}, "run_times": {"this_property": ["r²SCAN+rVV10 single point with electric field gradients (12 atoms, 576 k-points): 2.5 min on 4 vCPUs (Intel Xeon).", "r²SCAN+rVV10 single point with electric field gradients on a coarser k-mesh as a check (12 atoms, 252 k-points): 58 s on 4 vCPUs (Intel Xeon).", "r²SCAN+rVV10 single point (12 atoms, 252 k-points): 20 s on 16 vCPUs (AMD EPYC).", "Together these used 19 vCPU-minutes."]}}